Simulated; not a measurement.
{"formula": "AlRuF6", "space_group": "R-3", "property": "magnetic ordering temperature, exchange couplings and magnons", "method": {"name": "r²SCAN fit to collinear orders' energies, with a classical Monte Carlo", "program": "The DFT code and UppASD 6.0.2", "known_error": "On insulators in our tests, it came within a quarter of the measured ordering temperature for 8 of 17, and was mostly too high."}, "notes": ["These values belong to the calculated collinear order, which may well not be the real one, and another order would have others.", "The couplings are from the energies of collinear orders, with the relaxed crystal held. 20 runs were made, in cells of up to 32 atoms. The k-meshes have 48 to 108 points.", "The model leaves out anisotropy, which can hold a collinear order against a small gain.", "The Curie–Weiss temperature is much rougher than an ordering temperature, and can have the wrong sign where couplings compete.", "A coupling's neighbours are the number of such pairs that an atom of its first site has, on average.", "With the same couplings, quantum spins S would have mean-field and Curie–Weiss temperatures (S + 1)/S times as large as these classical ones.", "The remaining notes are on the crystal's structure and ground state.", "r²SCAN can choose the wrong magnetic order, or give one to a crystal that really has none."], "caution": "Some of these results are doubtful; see the notes after them.", "structure": {"cell": {"a": 4.91, "c": 13.132}, "sites": [["Al", "3a", 0, 0, 0], ["Ru", "3b", 0, 0, 0.5], ["F", "18f", 0.0201, 0.3787, 0.7456]], "relaxed_in": "r²SCAN", "starting_structure": "a calculated one from the Alexandria database"}, "values": {"curie_temperature_K": null, "mean_field_temperature_K": null, "curie_weiss_temperature_K": -0.17, "model_keeps_the_order": false, "magnon_bandwidth_meV": null, "mean_spins_with_what_they_induce_μB": {"Ru": 1.0}, "chief_couplings": [{"pair": "Ru–Ru", "distance_Å": 4.91, "neighbours": 6, "J_meV": 0.01}, {"pair": "Ru–Ru", "distance_Å": 5.22, "neighbours": 6, "J_meV": -0.02}, {"pair": "Ru–Ru", "distance_Å": 7.16, "neighbours": 6, "J_meV": 0.0}, {"pair": "Ru–Ru", "distance_Å": 8.68, "neighbours": 6, "J_meV": 0.0}, {"pair": "Ru–Ru", "distance_Å": 9.2, "neighbours": 6, "J_meV": 0.0}]}, "ground_state": {"method": "r²SCAN", "program": "dft", "energy_above_hull_meV_per_atom": 43, "magnetic_order": "ferromagnetic", "kind_of_order_is_decided_in_this_method": false}, "notes_on_the_results": {"notes": ["They are fitted to E = −Σ J e·e over pairs of unit vectors, so a positive J favours parallel spins. There are 7 couplings, out to 9.2 Å, which take in those of longer bonds. Of the couplings, 2 are too small to tell from none, and taken as none. The fit misses the energies by 0.00 meV per spin, where those energies span 0.11 meV per spin. One of the orders lies 0.11 meV per spin below the calculated order.", "All of one atom's couplings add up to: Ru −0.04 meV.", "Cooled in UppASD, the model ends in another collinear order, 0.11 meV per spin below this order. In that state the Ru–Ru pairs at 5.22 Å that are parallel in this order have a mean cosine of −1.00, and the Ru–Ru pairs at 7.16 Å that are parallel in this order have a mean cosine of −1.00.", "In a classical Monte Carlo (UppASD) the cooled state orders at 0.53 K, against 0.67 K in mean field. Since that state isn't the collinear order that was calculated, neither of its temperatures is given as a value.", "The remaining notes are on the crystal's structure and ground state.", "The magnetic order is undecided, since the lowest states are too close to rank with confidence.", "Without a U, the gap in r²SCAN of a compound with moments on an open d shell can be several times too narrow.", "The ground state leaves out spin–orbit coupling, which is strong on Ru, and can change or remove the moments, and with them the order and any gap."]}, "run_times": {"this_property": ["r²SCAN single point, 2 runs (16 atoms, 108 k-points, spin-polarised): 11 to 13 s each on 4 vCPUs (AMD EPYC).", "r²SCAN single point, 18 runs (spin-polarised): from 7 s (16 atoms, 96 k-points) to 25 s (32 atoms, 60 k-points) on 16 vCPUs (AMD EPYC), summing to 4.5 min.", "UppASD, classical Heisenberg Monte Carlo temperature scan with the model's ground state (1 spin and 15 couplings per cell, supercells of some thousands of spins): 34 s on 16 vCPUs (AMD EPYC).", "Together these used 83 vCPU-minutes."]}}